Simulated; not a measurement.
{"formula": "Cs2SrPuCl6", "space_group": "Pmmn", "property": "relaxed structure and formation energy", "method": {"name": "r²SCAN+U (U = 1 eV on Pu)", "program": "dft", "known_error": "On 18 oxides and halides of Np and Pu in our tests, each left out of the fit of its elements' energies, it missed measured formation enthalpies by 0.04 eV per atom on average, but, partly against estimated enthalpies, it put some halides 0.05 to 0.27 too low."}, "notes": ["A learned potential took the relaxation's first steps, and DFT finished it. No distortion of lower symmetry was looked for, except any that an order of spins or orbitals brings, so the crystal may be unstable against one.", "The values with spin–orbit coupling rest on a further run, with no atom moved and the spins started along c. All the others leave it out.", "The hull is built from a list of measured and predicted phases of these elements, in the same method. Most of those were relaxed by a learned potential and then loosely by DFT, which in a few left the potential's cell as it was.", "The energies of the metals with a U, and of O₂, F₂ and Cl₂, each have a shift that is fitted to measured formation enthalpies.", "The density takes Pu's mass number as 244.", "A label such as Cl1 counts that element's sites, in the structure's order.", "The formation energy is relative to bcc Cs, fcc Sr (ferromagnetic in r²SCAN, unlike the real metal; the moments lower that metal by about 8 meV per Sr atom), Pu's fitted energy and Cl₂'s fitted energy.", "Our list of phases has no other structure of this formula, so none was compared.", "In our tests, r²SCAN+U put plutonium's dihalides, Pu₂Cl₅ and Pu₂Br₅ 40 to 110 meV per atom below mixtures of the metal and the trihalide. That is doubtful, since a study of the phase diagram of Pu and PuCl₃ found no lower chloride (Los Alamos report LADC-5728).", "The moments on plutonium are the spins alone, without the orbital moment, which opposes the spin and is usually as large or larger. The real moments on plutonium, and their order, may be quite different, or they may vanish. With five 5f electrons plutonium's real moment is about 1 μB at most, and with six it is zero, so a larger spin here doesn't mean a larger real moment.", "Plutonium has no stable isotope, so this crystal is radioactive.", "Its two gaps alone don't show whether spin–orbit coupling has inverted the bands.", "The formation energy isn't corrected for spin–orbit coupling.", "In our tests on NpO₂ and PuO₂, the gap in r²SCAN+U was 0.9 to 1.4 eV too narrow (against the measured gaps in McCleskey et al., J. Appl. Phys. 113, 013515, 2013).", "With spin–orbit coupling a gap in r²SCAN+U is usually too narrow, unless the bands are inverted, so it needn't be nearer the real one than the gap without.", "r²SCAN+U can choose the wrong magnetic order, or give one to a crystal that really has none."], "caution": "Some of these results are doubtful; see the notes after them.", "values": {"formation_energy_eV_per_atom": -2.439, "energy_above_hull_meV_per_atom": 17, "band_gap_eV": 0.55, "gap_is_direct": true, "least_direct_gap_eV": 0.55, "density_g_per_cm3": 3.69, "volume_Å3_per_atom": 36.47, "magnetic_order": "ferromagnetic", "kind_of_order_is_decided_in_this_method": false, "net_moment_μB_per_formula_unit": 6.0, "band_gap_with_spin_orbit_eV": 0.27, "dimensions_of_bonding": 3, "is_polar": false, "nearest_neighbours_Å": {"Pu–Cl": 2.83, "Sr–Cl": 2.83, "Cs–Cl": 3.74}, "neighbours": {"Cs": "12 Cl at 3.74 to 4.32 Å [CsCl₁₂ cuboctahedron]", "Sr": "6 Cl (2 at 2.83 and 4 at 2.84 Å) [SrCl₆ octahedron]", "Pu": "6 Cl (2 at 2.83, 2 at 2.84 and 2 at 2.85 Å) [PuCl₆ octahedron, angles 87 to 93°]", "Cl1": "1 Sr at 2.84 Å, 1 Pu at 2.84 Å and 4 Cs (1 at 3.74, 2 at 4.00 and 1 at 4.32 Å)", "Cl2": "1 Sr at 2.84 Å, 1 Pu at 2.85 Å and 4 Cs (2 at 3.89 and 2 at 3.99 Å)", "Cl3": "1 Pu at 2.83 Å, 1 Sr at 2.83 Å and 4 Cs (2 at 3.93 and 2 at 4.23 Å)"}, "lowest_mixture_of_other_formulas": [{"formula": "Cs3PuCl6", "space_group": "C2/c", "share_of_atoms": 0.417, "formation_energy_eV_per_atom": -2.399, "structure_is_by_analogy": true}, {"formula": "CsSr2Cl5", "space_group": "P2_1/c", "share_of_atoms": 0.4, "formation_energy_eV_per_atom": -2.711, "structure_is_by_analogy": true}, {"formula": "Cs3Pu4Cl12", "space_group": "Im-3", "share_of_atoms": 0.158, "formation_energy_eV_per_atom": -2.348, "structure_is_from": "Alexandria"}, {"formula": "Pu", "share_of_atoms": 0.025}], "energy_above_that_mixture_meV_per_atom": 17}, "structure": {"origin_choice": 2, "cell": {"a": 7.988, "b": 11.33, "c": 8.059}, "sites": [["Cs", "4e", 0.25, -0.0086, 0.2324], ["Sr", "2a", 0.25, 0.25, 0.7556], ["Pu", "2b", 0.25, 0.75, 0.7414], ["Cl", "4e", 0.25, 0.5002, 0.7679], ["Cl", "4f", 0.5002, 0.25, 0.0065], ["Cl", "4f", 0.507, 0.25, 0.5134]], "relaxed_in": "r²SCAN+U (U = 1 eV on Pu)", "before_relaxation": {"source": "a calculated one from the Alexandria database", "space_group": "Pmmn", "origin_choice": 2, "cell": {"a": 8.052, "b": 11.388, "c": 8.056}, "sites": [["Cs", "4e", 0.25, 0.0003, 0.2454], ["Sr", "2a", 0.25, 0.25, 0.7523], ["Pu", "2b", 0.25, 0.75, 0.7469], ["Cl", "4e", 0.25, 0.5017, 0.7557], ["Cl", "4f", 0.5011, 0.25, 0.0046], ["Cl", "4f", 0.5023, 0.25, 0.5014]]}}, "notes_on_the_results": {"notes": ["Through its 6 Cl, Sr shares corners with 6 Pu. Through its 6 Cl, Pu shares corners with 6 Sr. That count leaves out Cs.", "The lowest calculated mixture of competing phases rests on the fitted energy of Pu, with which that metal's compounds can be off by 1 eV for each of its atoms. Alloys and other metal-rich compounds of Pu are left out in r²SCAN+U, and one of them might lower the mixture.", "The magnetic order is undecided, since the lowest states are too close to rank with confidence. The spins lie 7.9 Å or more apart and hardly couple, so they would be paramagnetic at all but the lowest temperatures.", "The gap depends on the order: in r²SCAN+U and on the same k-points, another state, with opposed spins and no net moment, has a gap that is 0.06 eV wider.", "Occupations of the f shells' natural orbitals, out of 1 for each spin, with U = 1 eV on Pu: Pu, majority 0.99 × 4, 0.98 × 2, 0.02 and minority 0.02 × 3, 0.01 × 3, 0.00. These 5f orbitals are found without spin–orbit coupling, which would mix them, so the real states are combinations of them.", "The electrons with a U may settle in several states, and this is the lowest that a search found in this cell.", "The band gap is direct, at Γ. Both edges of the gap belong to the majority spin."]}, "run_times": {"relaxation_and_ground_state": ["The learned potential PET-OMat, first guess at the structure, which DFT may not use (20 atoms): 11 s on 4 vCPUs (AMD EPYC).", "r²SCAN+U single point, 4 runs (20 atoms, spin-polarised): from 19 s (8 k-points, light settings) to 49 s (18 k-points) on 4 vCPUs (AMD EPYC), summing to 2.2 min.", "r²SCAN+U single point, 9 runs (spin-polarised): from 15 s (20 atoms, 36 k-points, light settings) to 40 s (20 atoms, 64 k-points) on 16 vCPUs (AMD EPYC), summing to 3.7 min.", "r²SCAN+U search for the lowest filling of the orbitals, 2 runs (20 atoms, 4 k-points, spin-polarised, light settings): 17 to 23 s each on 4 vCPUs (AMD EPYC).", "r²SCAN+U relaxation, 5 runs (spin-polarised): from 51 s (20 atoms, 72 k-points, 2 steps) to 3.7 min (20 atoms, 36 k-points, 15 steps) on 16 vCPUs (AMD EPYC), summing to 8.9 min.", "r²SCAN+U single point with band energies, 3 runs (20 atoms, spin-polarised): from 26 s (24 k-points, bands at 12 k-points) to 76 s (72 k-points, bands at 66 k-points) on 16 vCPUs (AMD EPYC), summing to 2.3 min.", "r²SCAN+U+SOC single point with band energies, 2 runs (20 atoms, 24 k-points): 3.3 min (bands at 12 k-points) and 17 min (with a search for the band edges over many further k-points) on 16 vCPUs (AMD EPYC).", "Together these used 9.7 vCPU-hours."]}}